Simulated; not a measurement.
{"series": "Al on the Si site of amorphous SiO₂ in a stack of SiO₂ on the polar faces of Al₀.₂₅Ga₀.₇₅N, by its depth at interface 2, the N face, (000-1), of Al₀.₂₅Ga₀.₇₅N under SiO₂", "what_changes": "its depth, and with it the local bonds and strain, and the potential of any built-in field, which in a glass is an accident of this small cell", "about": "These values are gathered from the members' own records, and the series may have further members that aren't given here. A pair of members is compared in the methods that have both. The methods disagree on it if two put it in opposite orders, each by more than any stated margin, and it's otherwise too close to tell if one is within that margin. Signs are counted likewise. A percentage is null where the mean size is within the margin. Agreement between methods doesn't show that they're right.", "quantities": [{"quantity": "the level +1/0, in eV over the valence edge of Al₀.₂₅Ga₀.₇₅N", "methods_and_checks": ["Plane-wave PAW DFT, with waves that fade out about a cutoff of 510 eV and end at 561, the one k-point (¼, ¼, ¼) and 0.01 eV of Gaussian smearing. The meta-GGA r²SCAN and the screened hybrid HSE06 each relaxed all the atoms, at a fixed lattice. Each cell is a periodic stack of 200 to 350 atoms or so, and a charge's images are corrected for in a model of layered dielectrics. Each charge has the lowest form that a search found near that site with the charge kept at the defect. Where a level lies outside the stack's gap, one of its charges is only metastable, and may lie several eV over a form that gives its carrier to the bands. A layer's band edges are calculated apart, in the same functional on a k-mesh, and lined up by the potential at its inner atoms. They are the bulk material's, and lack a thin layer's confinement, though a monolayer's are those of the lone sheet. A crystal's have r²SCAN's shift from spin–orbit coupling, which nothing else has, and a glass's lie in the tails of its bands. Against 10 measured levels of dangling bonds at Si and SiC under SiO₂, HSE06 was 0.58 eV off on average (28% of the gap). That failed our check, as it did no better between like cases than predicting no change. On Si its +1/0 levels were on average 0.31 eV too low (28%), and its 0/−1 levels 0.13 eV too high (12%). On SiC those of a C adatom over a second-layer C, which may not be the measured centre, were 2.01 eV too high (62%). On the hollow site, which was tried afterwards, its +1/0 level was 0.43 eV too low (13%), and its 0/−1 level 0.92 eV too high (28%). Against 46 measured levels of main-group defects in bulk crystals, placed in the middle of such stacks' channels, HSE06 gave a value for 43, and was 0.13 eV off on average (7% of the gap). That missed our marks, but beat predicting no change between like cases. Against 24 measured levels of transition metals placed likewise, HSE06 was 0.18 eV off on average (13% of the gap). That passed our check. Against 9 measured levels in insulators, which are less surely assigned, HSE06 gave a value for 7, and was 0.54 eV off on average (8% of the insulator's calculated gap), mostly too low. That missed our marks, but beat predicting no change between like cases. Against 36 measured valence offsets at insulators, HSE06 was 0.73 eV off on average (36% of their size), mostly too low. That missed our marks, but beat predicting no change between like cases. HSE06's isotropic hyperfine couplings were a median of 22% from 9 measured ones. That missed our marks, but beat predicting no change between like cases."], "members": [{"member": "5.7 Å into the amorphous SiO₂ from interface 2, the N face, (000-1), of Al₀.₂₅Ga₀.₇₅N under SiO₂ (at Si199, which was bonded to four O)", "note": "In HSE06 these two charges are never the lowest together. In HSE06 these atoms have left their sites in the clean stack, by up to 2.7 Å: in charge +2, Al267 and O210. The energies and levels of such a charge include that rearrangement. In charge +1 the atoms ended in different forms in HSE06 and r²SCAN, so part of their difference is one of structure. In HSE06's charge +2 the stack's own anions have bonded to each other (O210–O218), which takes two holes. A level that makes such a bond may be the stack's own, and the search reaches it beside only some defects. A cell of twice the area moves HSE06's energy of charge +2 by +0.22 eV, so the values aren't converged to better than that.", "HSE06": 0.45, "HISS": 0.96, "TASK": -0.65, "r²SCAN": -0.55}, {"member": "1.9 Å into the amorphous SiO₂ from interface 2, the N face, (000-1), of Al₀.₂₅Ga₀.₇₅N under SiO₂ (at Si179, which was bonded to three O and one N)", "note": "In HSE06 these atoms have left their sites in the clean stack, by up to 1.7 Å: in charge +1, O164. The energies and levels of such a charge include that rearrangement. In HSE06's charge +1 the stack's own anions have bonded to each other (N6–O164), which takes two holes. A level that makes such a bond may be the stack's own, and the search reaches it beside only some defects.", "HSE06": 1.09, "HISS": 1.22, "TASK": 0.07, "r²SCAN": 0.26}, {"member": "1.3 Å into the amorphous SiO₂ from interface 2, the N face, (000-1), of Al₀.₂₅Ga₀.₇₅N under SiO₂ (at Si206, which was bonded to three O and one N)", "note": "In HSE06's charge +1 the stack's own anions have bonded to each other (O160–O249), which takes two holes. A level that makes such a bond may be the stack's own, and the search reaches it beside only some defects.", "HSE06": 0.77, "HISS": 1.22, "TASK": -0.28}], "agreement": {"margin": 0.05, "HISS against HSE06": {"on_each_member's_sign": {"agree": 3, "disagree": 0}, "on_each_pair's_order": {"agree": 2, "disagree": 0, "too_close_to_tell": 1}, "mean_difference": 0.363, "mean_absolute_difference_as_percent_of_the_mean_size": 47.2, "mean_absolute_difference_in_changes_between_members_as_percent_of_their_mean_size": 59.4}, "TASK against HSE06": {"on_each_member's_sign": {"agree": 1, "disagree": 2}, "on_each_pair's_order": {"agree": 3, "disagree": 0}, "mean_difference": -1.06, "mean_absolute_difference_as_percent_of_the_mean_size": 137.2, "mean_absolute_difference_in_changes_between_members_as_percent_of_their_mean_size": 12.5}, "r²SCAN against HSE06": {"on_each_member's_sign": {"agree": 1, "disagree": 1}, "on_each_pair's_order": {"agree": 1, "disagree": 0}, "mean_difference": -0.915, "mean_absolute_difference_as_percent_of_the_mean_size": 118.8, "mean_absolute_difference_in_changes_between_members_as_percent_of_their_mean_size": 26.6}}}, {"quantity": "the level 0/−1, in eV over the valence edge of Al₀.₂₅Ga₀.₇₅N", "methods_and_checks": ["Plane-wave PAW DFT, with waves that fade out about a cutoff of 510 eV and end at 561, the one k-point (¼, ¼, ¼) and 0.01 eV of Gaussian smearing. The meta-GGA r²SCAN and the screened hybrid HSE06 each relaxed all the atoms, at a fixed lattice. Each cell is a periodic stack of 200 to 350 atoms or so, and a charge's images are corrected for in a model of layered dielectrics. Each charge has the lowest form that a search found near that site with the charge kept at the defect. Where a level lies outside the stack's gap, one of its charges is only metastable, and may lie several eV over a form that gives its carrier to the bands. A layer's band edges are calculated apart, in the same functional on a k-mesh, and lined up by the potential at its inner atoms. They are the bulk material's, and lack a thin layer's confinement, though a monolayer's are those of the lone sheet. A crystal's have r²SCAN's shift from spin–orbit coupling, which nothing else has, and a glass's lie in the tails of its bands. Against 10 measured levels of dangling bonds at Si and SiC under SiO₂, HSE06 was 0.58 eV off on average (28% of the gap). That failed our check, as it did no better between like cases than predicting no change. On Si its +1/0 levels were on average 0.31 eV too low (28%), and its 0/−1 levels 0.13 eV too high (12%). On SiC those of a C adatom over a second-layer C, which may not be the measured centre, were 2.01 eV too high (62%). On the hollow site, which was tried afterwards, its +1/0 level was 0.43 eV too low (13%), and its 0/−1 level 0.92 eV too high (28%). Against 46 measured levels of main-group defects in bulk crystals, placed in the middle of such stacks' channels, HSE06 gave a value for 43, and was 0.13 eV off on average (7% of the gap). That missed our marks, but beat predicting no change between like cases. Against 24 measured levels of transition metals placed likewise, HSE06 was 0.18 eV off on average (13% of the gap). That passed our check. Against 9 measured levels in insulators, which are less surely assigned, HSE06 gave a value for 7, and was 0.54 eV off on average (8% of the insulator's calculated gap), mostly too low. That missed our marks, but beat predicting no change between like cases. Against 36 measured valence offsets at insulators, HSE06 was 0.73 eV off on average (36% of their size), mostly too low. That missed our marks, but beat predicting no change between like cases. HSE06's isotropic hyperfine couplings were a median of 22% from 9 measured ones. That missed our marks, but beat predicting no change between like cases."], "members": [{"member": "5.7 Å into the amorphous SiO₂ from interface 2, the N face, (000-1), of Al₀.₂₅Ga₀.₇₅N under SiO₂ (at Si199, which was bonded to four O)", "note": "In HSE06 these atoms have left their sites in the clean stack, by up to 2.7 Å: in charge +2, Al267 and O210. The energies and levels of such a charge include that rearrangement. In charge +1 the atoms ended in different forms in HSE06 and r²SCAN, so part of their difference is one of structure. In HSE06's charge +2 the stack's own anions have bonded to each other (O210–O218), which takes two holes. A level that makes such a bond may be the stack's own, and the search reaches it beside only some defects. A cell of twice the area moves HSE06's energy of charge +2 by +0.22 eV, so the values aren't converged to better than that.", "HSE06": 0.68, "HISS": 0.95, "TASK": 0.2, "r²SCAN": 0.34}, {"member": "3.8 Å into the amorphous SiO₂ from interface 2, the N face, (000-1), of Al₀.₂₅Ga₀.₇₅N under SiO₂ (at Si188, which was bonded to four O)", "HSE06": 0.43, "HISS": 0.64, "TASK": -0.05}, {"member": "1.9 Å into the amorphous SiO₂ from interface 2, the N face, (000-1), of Al₀.₂₅Ga₀.₇₅N under SiO₂ (at Si179, which was bonded to three O and one N)", "note": "In HSE06 these atoms have left their sites in the clean stack, by up to 1.7 Å: in charge +1, O164. The energies and levels of such a charge include that rearrangement. In HSE06's charge +1 the stack's own anions have bonded to each other (N6–O164), which takes two holes. A level that makes such a bond may be the stack's own, and the search reaches it beside only some defects.", "HSE06": 1.31, "HISS": 1.81, "TASK": 0.9, "r²SCAN": 0.81}, {"member": "1.3 Å into the amorphous SiO₂ from interface 2, the N face, (000-1), of Al₀.₂₅Ga₀.₇₅N under SiO₂ (at Si206, which was bonded to three O and one N)", "note": "In HSE06's charge +1 the stack's own anions have bonded to each other (O160–O249), which takes two holes. A level that makes such a bond may be the stack's own, and the search reaches it beside only some defects.", "HSE06": 0.81, "HISS": 1.01, "TASK": -0.09, "r²SCAN": 0.36}], "agreement": {"margin": 0.05, "HISS against HSE06": {"on_each_member's_sign": {"agree": 4, "disagree": 0}, "on_each_pair's_order": {"agree": 6, "disagree": 0}, "mean_difference": 0.295, "mean_absolute_difference_as_percent_of_the_mean_size": 36.5, "mean_absolute_difference_in_changes_between_members_as_percent_of_their_mean_size": 34.7}, "TASK against HSE06": {"on_each_member's_sign": {"agree": 2, "disagree": 1, "too_close_to_tell": 1}, "on_each_pair's_order": {"agree": 4, "disagree": 1, "too_close_to_tell": 1}, "mean_difference": -0.568, "mean_absolute_difference_as_percent_of_the_mean_size": 70.3, "mean_absolute_difference_in_changes_between_members_as_percent_of_their_mean_size": 53.1}, "r²SCAN against HSE06": {"on_each_member's_sign": {"agree": 3, "disagree": 0}, "on_each_pair's_order": {"agree": 2, "disagree": 0, "too_close_to_tell": 1}, "mean_difference": -0.43, "mean_absolute_difference_as_percent_of_the_mean_size": 46.1, "mean_absolute_difference_in_changes_between_members_as_percent_of_their_mean_size": 25.4}}}, {"quantity": "the formation energy of charge +1, in eV, with atoms exchanged with their elements and the Fermi level at the valence edge of Al₀.₂₅Ga₀.₇₅N", "methods_and_checks": ["Plane-wave PAW DFT, with waves that fade out about a cutoff of 510 eV and end at 561, the one k-point (¼, ¼, ¼) and 0.01 eV of Gaussian smearing. The meta-GGA r²SCAN and the screened hybrid HSE06 each relaxed all the atoms, at a fixed lattice. Each cell is a periodic stack of 200 to 350 atoms or so, and a charge's images are corrected for in a model of layered dielectrics. Each charge has the lowest form that a search found near that site with the charge kept at the defect. Where a level lies outside the stack's gap, one of its charges is only metastable, and may lie several eV over a form that gives its carrier to the bands. A layer's band edges are calculated apart, in the same functional on a k-mesh, and lined up by the potential at its inner atoms. They are the bulk material's, and lack a thin layer's confinement, though a monolayer's are those of the lone sheet. A crystal's have r²SCAN's shift from spin–orbit coupling, which nothing else has, and a glass's lie in the tails of its bands. Against 10 measured levels of dangling bonds at Si and SiC under SiO₂, HSE06 was 0.58 eV off on average (28% of the gap). That failed our check, as it did no better between like cases than predicting no change. On Si its +1/0 levels were on average 0.31 eV too low (28%), and its 0/−1 levels 0.13 eV too high (12%). On SiC those of a C adatom over a second-layer C, which may not be the measured centre, were 2.01 eV too high (62%). On the hollow site, which was tried afterwards, its +1/0 level was 0.43 eV too low (13%), and its 0/−1 level 0.92 eV too high (28%). Against 46 measured levels of main-group defects in bulk crystals, placed in the middle of such stacks' channels, HSE06 gave a value for 43, and was 0.13 eV off on average (7% of the gap). That missed our marks, but beat predicting no change between like cases. Against 24 measured levels of transition metals placed likewise, HSE06 was 0.18 eV off on average (13% of the gap). That passed our check. Against 9 measured levels in insulators, which are less surely assigned, HSE06 gave a value for 7, and was 0.54 eV off on average (8% of the insulator's calculated gap), mostly too low. That missed our marks, but beat predicting no change between like cases. Against 36 measured valence offsets at insulators, HSE06 was 0.73 eV off on average (36% of their size), mostly too low. That missed our marks, but beat predicting no change between like cases. HSE06's isotropic hyperfine couplings were a median of 22% from 9 measured ones. That missed our marks, but beat predicting no change between like cases."], "members": [{"member": "5.7 Å into the amorphous SiO₂ from interface 2, the N face, (000-1), of Al₀.₂₅Ga₀.₇₅N under SiO₂ (at Si199, which was bonded to four O)", "note": "In HSE06 these atoms have left their sites in the clean stack, by up to 2.7 Å: in charge +2, Al267 and O210. The energies and levels of such a charge include that rearrangement. In charge +1 the atoms ended in different forms in HSE06 and r²SCAN, so part of their difference is one of structure. In HSE06's charge +2 the stack's own anions have bonded to each other (O210–O218), which takes two holes. A level that makes such a bond may be the stack's own, and the search reaches it beside only some defects. A cell of twice the area moves HSE06's energy of charge +2 by +0.22 eV, so the values aren't converged to better than that.", "HSE06": 2.08, "HISS": 1.72, "r²SCAN": 2.71}, {"member": "1.9 Å into the amorphous SiO₂ from interface 2, the N face, (000-1), of Al₀.₂₅Ga₀.₇₅N under SiO₂ (at Si179, which was bonded to three O and one N)", "note": "In HSE06 these atoms have left their sites in the clean stack, by up to 1.7 Å: in charge +1, O164. The energies and levels of such a charge include that rearrangement. In HSE06's charge +1 the stack's own anions have bonded to each other (N6–O164), which takes two holes. A level that makes such a bond may be the stack's own, and the search reaches it beside only some defects.", "HSE06": 0.24, "HISS": -0.1, "r²SCAN": 0.88}, {"member": "1.3 Å into the amorphous SiO₂ from interface 2, the N face, (000-1), of Al₀.₂₅Ga₀.₇₅N under SiO₂ (at Si206, which was bonded to three O and one N)", "note": "In HSE06's charge +1 the stack's own anions have bonded to each other (O160–O249), which takes two holes. A level that makes such a bond may be the stack's own, and the search reaches it beside only some defects.", "HSE06": 0.65, "HISS": 0.23}], "agreement": {"margin": 0.05, "all methods": {"on_each_member's_sign": {"agree": 2, "disagree": 1}, "on_each_pair's_order": {"agree": 3, "disagree": 0}}, "HISS against HSE06": {"on_each_member's_sign": {"agree": 2, "disagree": 1}, "on_each_pair's_order": {"agree": 3, "disagree": 0}, "mean_difference": -0.373, "mean_absolute_difference_as_percent_of_the_mean_size": 37.7, "mean_absolute_difference_in_changes_between_members_as_percent_of_their_mean_size": 4.3}, "r²SCAN against HSE06": {"on_each_member's_sign": {"agree": 2, "disagree": 0}, "on_each_pair's_order": {"agree": 1, "disagree": 0}, "mean_difference": 0.635, "mean_absolute_difference_as_percent_of_the_mean_size": 54.7, "mean_absolute_difference_in_changes_between_members_as_percent_of_their_mean_size": 0.5}}}, {"quantity": "the formation energy of charge 0, in eV, with atoms exchanged with their elements", "methods_and_checks": ["Plane-wave PAW DFT, with waves that fade out about a cutoff of 510 eV and end at 561, the one k-point (¼, ¼, ¼) and 0.01 eV of Gaussian smearing. The meta-GGA r²SCAN and the screened hybrid HSE06 each relaxed all the atoms, at a fixed lattice. Each cell is a periodic stack of 200 to 350 atoms or so, and a charge's images are corrected for in a model of layered dielectrics. Each charge has the lowest form that a search found near that site with the charge kept at the defect. Where a level lies outside the stack's gap, one of its charges is only metastable, and may lie several eV over a form that gives its carrier to the bands. A layer's band edges are calculated apart, in the same functional on a k-mesh, and lined up by the potential at its inner atoms. They are the bulk material's, and lack a thin layer's confinement, though a monolayer's are those of the lone sheet. A crystal's have r²SCAN's shift from spin–orbit coupling, which nothing else has, and a glass's lie in the tails of its bands. Against 10 measured levels of dangling bonds at Si and SiC under SiO₂, HSE06 was 0.58 eV off on average (28% of the gap). That failed our check, as it did no better between like cases than predicting no change. On Si its +1/0 levels were on average 0.31 eV too low (28%), and its 0/−1 levels 0.13 eV too high (12%). On SiC those of a C adatom over a second-layer C, which may not be the measured centre, were 2.01 eV too high (62%). On the hollow site, which was tried afterwards, its +1/0 level was 0.43 eV too low (13%), and its 0/−1 level 0.92 eV too high (28%). Against 46 measured levels of main-group defects in bulk crystals, placed in the middle of such stacks' channels, HSE06 gave a value for 43, and was 0.13 eV off on average (7% of the gap). That missed our marks, but beat predicting no change between like cases. Against 24 measured levels of transition metals placed likewise, HSE06 was 0.18 eV off on average (13% of the gap). That passed our check. Against 9 measured levels in insulators, which are less surely assigned, HSE06 gave a value for 7, and was 0.54 eV off on average (8% of the insulator's calculated gap), mostly too low. That missed our marks, but beat predicting no change between like cases. Against 36 measured valence offsets at insulators, HSE06 was 0.73 eV off on average (36% of their size), mostly too low. That missed our marks, but beat predicting no change between like cases. HSE06's isotropic hyperfine couplings were a median of 22% from 9 measured ones. That missed our marks, but beat predicting no change between like cases."], "members": [{"member": "5.7 Å into the amorphous SiO₂ from interface 2, the N face, (000-1), of Al₀.₂₅Ga₀.₇₅N under SiO₂ (at Si199, which was bonded to four O)", "note": "In HSE06 these atoms have left their sites in the clean stack, by up to 2.7 Å: in charge +2, Al267 and O210. The energies and levels of such a charge include that rearrangement. In charge +1 the atoms ended in different forms in HSE06 and r²SCAN, so part of their difference is one of structure. In HSE06's charge +2 the stack's own anions have bonded to each other (O210–O218), which takes two holes. A level that makes such a bond may be the stack's own, and the search reaches it beside only some defects. A cell of twice the area moves HSE06's energy of charge +2 by +0.22 eV, so the values aren't converged to better than that.", "HSE06": 2.52, "HISS": 2.68, "r²SCAN": 2.16}, {"member": "3.8 Å into the amorphous SiO₂ from interface 2, the N face, (000-1), of Al₀.₂₅Ga₀.₇₅N under SiO₂ (at Si188, which was bonded to four O)", "HSE06": 2.6, "HISS": 2.79}, {"member": "1.9 Å into the amorphous SiO₂ from interface 2, the N face, (000-1), of Al₀.₂₅Ga₀.₇₅N under SiO₂ (at Si179, which was bonded to three O and one N)", "note": "In HSE06 these atoms have left their sites in the clean stack, by up to 1.7 Å: in charge +1, O164. The energies and levels of such a charge include that rearrangement. In HSE06's charge +1 the stack's own anions have bonded to each other (N6–O164), which takes two holes. A level that makes such a bond may be the stack's own, and the search reaches it beside only some defects.", "HSE06": 1.33, "HISS": 1.12, "r²SCAN": 1.14}, {"member": "1.3 Å into the amorphous SiO₂ from interface 2, the N face, (000-1), of Al₀.₂₅Ga₀.₇₅N under SiO₂ (at Si206, which was bonded to three O and one N)", "note": "In HSE06's charge +1 the stack's own anions have bonded to each other (O160–O249), which takes two holes. A level that makes such a bond may be the stack's own, and the search reaches it beside only some defects.", "HSE06": 1.42, "HISS": 1.45, "r²SCAN": 1.29}], "agreement": {"margin": 0.05, "all methods": {"on_each_member's_sign": {"agree": 4, "disagree": 0}, "on_each_pair's_order": {"agree": 6, "disagree": 0}}, "HISS against HSE06": {"on_each_member's_sign": {"agree": 4, "disagree": 0}, "on_each_pair's_order": {"agree": 6, "disagree": 0}, "mean_difference": 0.0425, "mean_absolute_difference_as_percent_of_the_mean_size": 7.5, "mean_absolute_difference_in_changes_between_members_as_percent_of_their_mean_size": 27.1}, "r²SCAN against HSE06": {"on_each_member's_sign": {"agree": 3, "disagree": 0}, "on_each_pair's_order": {"agree": 3, "disagree": 0}, "mean_difference": -0.227, "mean_absolute_difference_as_percent_of_the_mean_size": 12.9, "mean_absolute_difference_in_changes_between_members_as_percent_of_their_mean_size": 19.3}}}, {"quantity": "the formation energy of charge −1, in eV, with atoms exchanged with their elements and the Fermi level at the valence edge of Al₀.₂₅Ga₀.₇₅N", "methods_and_checks": ["Plane-wave PAW DFT, with waves that fade out about a cutoff of 510 eV and end at 561, the one k-point (¼, ¼, ¼) and 0.01 eV of Gaussian smearing. The meta-GGA r²SCAN and the screened hybrid HSE06 each relaxed all the atoms, at a fixed lattice. Each cell is a periodic stack of 200 to 350 atoms or so, and a charge's images are corrected for in a model of layered dielectrics. Each charge has the lowest form that a search found near that site with the charge kept at the defect. Where a level lies outside the stack's gap, one of its charges is only metastable, and may lie several eV over a form that gives its carrier to the bands. A layer's band edges are calculated apart, in the same functional on a k-mesh, and lined up by the potential at its inner atoms. They are the bulk material's, and lack a thin layer's confinement, though a monolayer's are those of the lone sheet. A crystal's have r²SCAN's shift from spin–orbit coupling, which nothing else has, and a glass's lie in the tails of its bands. Against 10 measured levels of dangling bonds at Si and SiC under SiO₂, HSE06 was 0.58 eV off on average (28% of the gap). That failed our check, as it did no better between like cases than predicting no change. On Si its +1/0 levels were on average 0.31 eV too low (28%), and its 0/−1 levels 0.13 eV too high (12%). On SiC those of a C adatom over a second-layer C, which may not be the measured centre, were 2.01 eV too high (62%). On the hollow site, which was tried afterwards, its +1/0 level was 0.43 eV too low (13%), and its 0/−1 level 0.92 eV too high (28%). Against 46 measured levels of main-group defects in bulk crystals, placed in the middle of such stacks' channels, HSE06 gave a value for 43, and was 0.13 eV off on average (7% of the gap). That missed our marks, but beat predicting no change between like cases. Against 24 measured levels of transition metals placed likewise, HSE06 was 0.18 eV off on average (13% of the gap). That passed our check. Against 9 measured levels in insulators, which are less surely assigned, HSE06 gave a value for 7, and was 0.54 eV off on average (8% of the insulator's calculated gap), mostly too low. That missed our marks, but beat predicting no change between like cases. Against 36 measured valence offsets at insulators, HSE06 was 0.73 eV off on average (36% of their size), mostly too low. That missed our marks, but beat predicting no change between like cases. HSE06's isotropic hyperfine couplings were a median of 22% from 9 measured ones. That missed our marks, but beat predicting no change between like cases."], "members": [{"member": "5.7 Å into the amorphous SiO₂ from interface 2, the N face, (000-1), of Al₀.₂₅Ga₀.₇₅N under SiO₂ (at Si199, which was bonded to four O)", "note": "In HSE06 these atoms have left their sites in the clean stack, by up to 2.7 Å: in charge +2, Al267 and O210. The energies and levels of such a charge include that rearrangement. In charge +1 the atoms ended in different forms in HSE06 and r²SCAN, so part of their difference is one of structure. In HSE06's charge +2 the stack's own anions have bonded to each other (O210–O218), which takes two holes. A level that makes such a bond may be the stack's own, and the search reaches it beside only some defects. A cell of twice the area moves HSE06's energy of charge +2 by +0.22 eV, so the values aren't converged to better than that.", "HSE06": 3.2, "HISS": 3.63, "r²SCAN": 2.5}, {"member": "3.8 Å into the amorphous SiO₂ from interface 2, the N face, (000-1), of Al₀.₂₅Ga₀.₇₅N under SiO₂ (at Si188, which was bonded to four O)", "HSE06": 3.03, "HISS": 3.42, "r²SCAN": 2.33}, {"member": "1.9 Å into the amorphous SiO₂ from interface 2, the N face, (000-1), of Al₀.₂₅Ga₀.₇₅N under SiO₂ (at Si179, which was bonded to three O and one N)", "note": "In HSE06 these atoms have left their sites in the clean stack, by up to 1.7 Å: in charge +1, O164. The energies and levels of such a charge include that rearrangement. In HSE06's charge +1 the stack's own anions have bonded to each other (N6–O164), which takes two holes. A level that makes such a bond may be the stack's own, and the search reaches it beside only some defects.", "HSE06": 2.63, "HISS": 2.94, "r²SCAN": 1.95}, {"member": "1.3 Å into the amorphous SiO₂ from interface 2, the N face, (000-1), of Al₀.₂₅Ga₀.₇₅N under SiO₂ (at Si206, which was bonded to three O and one N)", "note": "In HSE06's charge +1 the stack's own anions have bonded to each other (O160–O249), which takes two holes. A level that makes such a bond may be the stack's own, and the search reaches it beside only some defects.", "HSE06": 2.23, "HISS": 2.46, "r²SCAN": 1.65}], "agreement": {"margin": 0.05, "all methods": {"on_each_member's_sign": {"agree": 4, "disagree": 0}, "on_each_pair's_order": {"agree": 6, "disagree": 0}}, "HISS against HSE06": {"on_each_member's_sign": {"agree": 4, "disagree": 0}, "on_each_pair's_order": {"agree": 6, "disagree": 0}, "mean_difference": 0.34, "mean_absolute_difference_as_percent_of_the_mean_size": 12.3, "mean_absolute_difference_in_changes_between_members_as_percent_of_their_mean_size": 20.5}, "r²SCAN against HSE06": {"on_each_member's_sign": {"agree": 4, "disagree": 0}, "on_each_pair's_order": {"agree": 6, "disagree": 0}, "mean_difference": -0.665, "mean_absolute_difference_as_percent_of_the_mean_size": 24.0, "mean_absolute_difference_in_changes_between_members_as_percent_of_their_mean_size": 11.5}}}]}